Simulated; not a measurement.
{"material": "amorphous SiO₂/largely crystalline HfO₂ with an oxide layer of 50% Al and 50% Ti, at 3.6×10¹⁴ cations/cm²", "family": "thinner and thicker dipole layers between amorphous silica and largely crystalline hafnia", "design": {"dopant": "Al", "codopant": "Ti", "share": 50, "cations": 4}, "added_cations_1e14_per_cm2": {"Al": 1.81, "Ti": 1.81}, "method": "Learned potentials made this structure. NEP89 quenched the two films, and PET-MAD relaxed them, and then, with every mass set to 25 u, melted the middle of the stack at 5000 K, held it at 3200 K for 4.5 ps, cooled it to 1400 K in 9 ps and then to 100 K, and relaxed it. r²SCAN at 500 eV (PAW, Γ point, dipole correction) then relaxed it for up to 12 steps, towards 0.12 eV/Å. Atoms tagged 0 stayed where the potentials put them, and those tagged 2 moved as one body. The undoped stacks' and crystalline oxides' values were calculated beforehand in the DFT code, with the same PAW files. A threshold shift is the vacuum step of a blank, which is the same stack with a layer of HfO₂, less this stack's. The blank's layer has as many cations as this one. What HSE06 adds to the blank is taken from a blank with eight. No cell was tested for whether bonds still join the silica to the hafnia.", "check_against_measurements": "At this dose the method failed its check. With La, Al and Y, mean shifts from the blank were 0.165 V off, where predicting no shift gives 0.166, though the three came out in the measured order. From the stack with no layer, which wasn't the check's zero, they were 0.05 V off. The measured values were interpolated or scaled from other doses, and the other elements and quantities are unchecked at this one. Measured with Al alone, in other stacks: +40 mV for each 10¹⁴/cm² (Suarez-Segovia et al., IEEE Electron Device Letters), and +0.12 V for 0.56 nm of its oxide (Zheng et al., IEEE Transactions on Electron Devices, 2022). Measured with Ti alone, in other stacks: about +0.25 V for 1 nm of its oxide (Maeng et al., Applied Physics Letters 96, 082905, 2010).", "limits": "There is no silicon channel, gate metal or fixed charge, and the layer was put at the interface by hand. The potentials have no explicit long-range electrostatics. PET-MAD's energies favour large dipoles more than r²SCAN's do, so it probably exaggerates differences between layers. The slab's free faces can set its gap. The melt's height is fixed by an assumed volume for each oxide, which the added thickness mostly repeats.", "note": "This is one small glass. Its step scatters from glass to glass by 0.6 to 1.2 V, depending on the layer, so only the mean of many is a prediction. A state's shares are as the DFT code divides it among the atoms, and another division would give other shares.", "zero_of_the_shifts": "The blank only adds HfO₂ to HfO₂, which should shift nothing, yet its vacuum step lies 0.21 ± 0.05 V from that of the stack with no layer, for an unknown cause. So the zero of these shifts is unsure by about that much, and those from the blank were mostly more negative than the measured ones.", "threshold_shift_of_all_cells_V": {"mean": 0.027, "standard_error": 0.071, "cells": 127, "mean_from_the_stack_with_no_layer": 0.244}, "r2SCAN": {"vacuum_step_hafnia_less_silica_eV": -1.632, "slab_gap_eV": 3.517, "highest_filled_state_shares": {"O": 0.95, "Si": 0.0, "Hf": 0.05, "Al": 0.0, "Ti": 0.0}, "lowest_empty_state_shares": {"O": 0.2, "Si": 0.0, "Hf": 0.07, "Al": 0.0, "Ti": 0.73}, "threshold_shift_V": 0.203, "largest_force_left_eV_per_angstrom": 0.073, "dopants": {"Al": {"effective_coordination_number": 3.88, "oxygen_bond_angstrom": 1.771, "share_of_its_oxygens_on_Si": 0.38, "share_of_its_oxygens_on_Hf": 0.62}, "Ti": {"effective_coordination_number": 4.2, "oxygen_bond_angstrom": 1.863, "share_of_its_oxygens_on_Si": 0.2, "share_of_its_oxygens_on_Hf": 0.8}}, "Si_O_Si_bridges": 42, "oxygens_on_one_Si": 12, "O_O_bonds": 0}, "structure_from_the_learned_potentials": {"cell_angstrom": [10.5, 10.5, 28.0], "elements": "O O O O O Si Si O O O O O O O Si O O Si O O O Si Si Si Si O O Si O O O Si O Si O O O O O O O Si O O O Si O Si O O Si Si O O Si O Si O O Si Si O O O Si O Si O O Si O Si O O O O Hf Hf O Hf Hf O O O O O O O O Hf O O Hf Hf O Hf O Hf Hf O O O Hf O Hf Hf O Hf O Hf O O O O Hf O Hf Hf O Hf O Hf O Hf O O O O O O O O O O O O O O O Hf Hf Hf O O Al Ti O O O O O Ti Al O O", "tags": "00010000110000011110000101110100111110010010011010111110110100111001111021121221221111122221212221111121122211212212122211121112221211222121211211111111111", "positions_angstrom": [[8.595, 2.858, 5.368], [7.49, 2.323, 7.678], [4.572, 2.184, 7.962], [9.892, 3.091, 14.136], [8.938, 7.068, 8.619], [7.246, 3.088, 6.269], [4.482, 1.883, 6.373], [7.182, 4.684, 6.551], [7.428, 4.022, 12.469], [2.992, 1.11, 9.485], [0.291, 10.341, 8.032], [3.583, 8.041, 5.916], [9.866, 8.601, 6.326], [5.073, 6.066, 6.48], [10.054, 2.414, 5.97], [9.906, 4.371, 11.827], [8.567, 0.788, 14.557], [3.926, 2.492, 9.474], [3.428, 4.057, 9.72], [5.875, 2.416, 5.689], [7.478, 7.368, 6.518], [3.532, 6.531, 6.52], [8.811, 2.454, 8.6], [4.132, 8.023, 11.601], [6.568, 6.095, 7.054], [8.498, 3.584, 9.773], [1.768, 9.6, 10.418], [4.745, 0.89, 15.074], [2.935, 6.519, 8.04], [1.267, 5.774, 10.015], [10.207, 0.818, 5.632], [3.209, 9.513, 6.504], [4.672, 2.256, 15.998], [9.849, 8.956, 11.863], [0.386, 9.786, 15.165], [2.733, 8.429, 12.529], [9.044, 1.146, 9.52], [2.65, 5.409, 5.706], [6.499, 6.269, 8.676], [4.812, 2.126, 10.849], [4.184, 0.282, 6.128], [2.167, 3.931, 6.247], [1.926, 2.807, 15.265], [8.343, 9.506, 8.145], [10.048, 2.59, 7.58], [7.648, 6.9, 9.637], [5.063, 1.409, 13.565], [9.527, 10.202, 9.042], [8.025, 5.924, 10.838], [0.786, 3.398, 5.544], [10.411, 4.42, 13.366], [2.006, 9.851, 12.014], [9.748, 9.256, 10.294], [4.212, 9.122, 10.378], [8.803, 2.28, 15.041], [2.064, 4.099, 7.882], [3.064, 9.987, 9.54], [0.468, 10.014, 12.522], [1.741, 9.798, 5.908], [8.393, 4.386, 11.214], [8.673, 8.107, 7.35], [3.147, 9.31, 8.106], [0.052, 7.518, 12.086], [5.568, 8.117, 12.369], [6.787, 9.033, 11.691], [3.262, 2.797, 5.842], [2.335, 5.307, 8.952], [7.065, 8.282, 10.271], [6.085, 0.007, 11.668], [4.802, 0.983, 12.014], [8.287, 9.109, 12.385], [0.245, 10.005, 6.442], [3.968, 2.741, 22.566], [7.4, 4.195, 17.99], [5.93, 0.041, 15.769], [1.527, 2.74, 22.626], [9.446, 0.943, 18.315], [2.676, 4.49, 22.2], [9.176, 7.989, 20.612], [9.34, 8.016, 18.322], [0.088, 6.239, 21.102], [9.217, 9.745, 22.562], [4.939, 4.362, 14.007], [2.65, 5.763, 15.721], [7.37, 7.985, 18.264], [5.124, 9.625, 18.855], [10.383, 6.29, 18.968], [9.216, 2.744, 22.564], [6.775, 2.742, 22.619], [2.675, 0.99, 22.199], [6.456, 0.992, 20.801], [7.321, 1.119, 18.044], [7.922, 4.491, 22.193], [3.918, 4.494, 18.589], [1.526, 9.738, 22.625], [0.089, 2.741, 21.096], [9.179, 0.998, 20.608], [1.655, 6.372, 11.848], [1.828, 10.055, 16.32], [8.721, 9.818, 17.032], [10.404, 7.536, 16.565], [1.019, 1.017, 17.412], [2.675, 7.988, 22.202], [5.298, 7.857, 16.876], [6.477, 6.185, 17.178], [5.338, 6.242, 21.092], [6.452, 4.492, 20.802], [7.923, 7.991, 22.194], [2.735, 6.208, 18.618], [6.3, 2.689, 17.268], [3.928, 0.992, 20.614], [3.598, 6.556, 11.257], [6.776, 6.242, 22.617], [3.969, 9.744, 22.571], [6.546, 9.653, 17.427], [3.927, 7.996, 20.615], [1.417, 6.325, 17.099], [7.925, 0.992, 22.191], [1.204, 0.991, 20.81], [0.091, 9.739, 21.095], [8.523, 6.187, 17.215], [9.32, 4.564, 18.432], [7.114, 5.797, 15.167], [5.338, 2.741, 21.093], [7.357, 3.078, 15.214], [9.463, 2.259, 16.564], [10.205, 2.786, 18.94], [1.202, 4.492, 20.814], [1.528, 6.239, 22.632], [3.971, 6.242, 22.568], [2.388, 8.426, 17.372], [6.776, 9.742, 22.62], [1.477, 4.85, 13.138], [2.518, 3.529, 17.647], [9.173, 4.498, 20.609], [3.924, 4.496, 20.612], [9.217, 6.241, 22.573], [5.159, 2.878, 18.901], [1.204, 7.986, 20.813], [4.014, 7.911, 18.466], [5.337, 9.743, 21.096], [3.598, 4.062, 15.33], [10.291, 9.707, 18.987], [6.454, 7.993, 20.803], [6.679, 4.363, 14.035], [1.041, 2.834, 16.774], [9.775, 5.677, 14.182], [3.354, 0.084, 15.22], [0.232, 4.617, 16.938], [5.048, 4.634, 16.834], [5.262, 6.199, 18.936], [8.872, 6.661, 15.358], [9.155, 9.816, 15.252], [8.379, 8.276, 14.907], [3.221, 0.425, 12.182]]}, "structure_after_r2SCAN": {"cell_angstrom": [10.5, 10.5, 28.0], "elements": "O O O O O Si Si O O O O O O O Si O O Si O O O Si Si Si Si O O Si O O O Si O Si O O O O O O O Si O O O Si O Si O O Si Si O O Si O Si O O Si Si O O O Si O Si O O Si O Si O O O O Hf Hf O Hf Hf O O O O O O O O Hf O O Hf Hf O Hf O Hf Hf O O O Hf O Hf Hf O Hf O Hf O O O O Hf O Hf Hf O Hf O Hf O Hf O O O O O O O O O O O O O O O Hf Hf Hf O O Al Ti O O O O O Ti Al O O", "tags": "00010000110000011110000101110100111110010010011010111110110100111001111021121221221111122221212221111121122211212212122211121112221211222121211211111111111", "positions_angstrom": [[8.595, 2.858, 5.368], [7.49, 2.323, 7.678], [4.572, 2.184, 7.962], [10.195, 3.102, 13.997], [8.938, 7.068, 8.619], [7.246, 3.088, 6.269], [4.482, 1.883, 6.373], [7.182, 4.684, 6.551], [7.664, 3.996, 12.46], [3.003, 1.146, 9.496], [0.291, 10.341, 8.032], [3.583, 8.041, 5.916], [9.866, 8.601, 6.326], [5.073, 6.066, 6.48], [10.054, 2.414, 5.97], [10.076, 4.419, 11.707], [8.921, 0.825, 14.52], [3.939, 2.528, 9.462], [3.423, 4.085, 9.722], [5.875, 2.416, 5.689], [7.478, 7.368, 6.518], [3.532, 6.531, 6.52], [8.811, 2.454, 8.6], [4.235, 8.14, 11.615], [6.568, 6.095, 7.054], [8.564, 3.611, 9.738], [1.853, 9.622, 10.447], [5.065, 1.018, 15.033], [2.935, 6.519, 8.04], [1.321, 5.864, 10.022], [10.207, 0.818, 5.632], [3.209, 9.513, 6.504], [4.996, 2.385, 15.947], [9.94, 9.041, 11.858], [0.788, 9.848, 15.108], [2.843, 8.54, 12.552], [9.029, 1.143, 9.52], [2.65, 5.409, 5.706], [6.499, 6.269, 8.676], [4.876, 2.19, 10.799], [4.184, 0.282, 6.128], [2.167, 3.931, 6.247], [2.256, 2.934, 15.144], [8.343, 9.506, 8.145], [10.048, 2.59, 7.58], [7.658, 6.896, 9.639], [5.271, 1.505, 13.501], [9.527, 10.202, 9.042], [8.076, 5.929, 10.833], [0.786, 3.398, 5.544], [10.647, 4.443, 13.219], [2.098, 9.952, 12.028], [9.823, 9.27, 10.28], [4.297, 9.214, 10.37], [9.143, 2.329, 14.965], [2.064, 4.099, 7.882], [3.115, 10.025, 9.527], [0.544, 10.134, 12.496], [1.741, 9.798, 5.908], [8.535, 4.41, 11.169], [8.673, 8.107, 7.35], [3.147, 9.31, 8.106], [0.164, 7.625, 12.123], [5.654, 8.261, 12.404], [6.882, 9.114, 11.671], [3.262, 2.797, 5.842], [2.335, 5.307, 8.952], [7.11, 8.284, 10.288], [6.195, 0.093, 11.586], [4.915, 1.061, 11.97], [8.374, 9.202, 12.362], [0.245, 10.005, 6.442], [4.381, 2.847, 22.477], [7.786, 4.252, 17.885], [6.294, 0.238, 15.746], [1.94, 2.846, 22.538], [9.85, 1.049, 18.242], [3.089, 4.596, 22.112], [9.589, 8.095, 20.523], [9.736, 8.116, 18.242], [0.5, 6.345, 21.013], [9.63, 9.851, 22.473], [5.276, 4.473, 13.965], [2.978, 5.903, 15.588], [7.772, 8.106, 18.21], [5.545, 9.726, 18.773], [10.787, 6.382, 18.879], [9.629, 2.85, 22.476], [7.188, 2.848, 22.53], [3.088, 1.096, 22.111], [6.869, 1.098, 20.712], [7.732, 1.209, 17.988], [8.335, 4.597, 22.104], [4.323, 4.593, 18.501], [1.939, 9.844, 22.536], [0.502, 2.848, 21.007], [9.592, 1.104, 20.52], [1.787, 6.501, 11.817], [2.194, 10.137, 16.294], [9.132, 9.905, 16.962], [10.782, 7.593, 16.47], [1.399, 1.14, 17.326], [3.088, 8.094, 22.113], [5.701, 7.97, 16.788], [6.853, 6.284, 17.085], [5.75, 6.348, 21.003], [6.865, 4.598, 20.713], [8.336, 8.097, 22.105], [3.158, 6.304, 18.517], [6.683, 2.737, 17.188], [4.341, 1.098, 20.526], [3.719, 6.672, 11.257], [7.189, 6.348, 22.529], [4.382, 9.85, 22.483], [6.952, 9.75, 17.342], [4.34, 8.102, 20.526], [1.809, 6.415, 17.029], [8.338, 1.098, 22.103], [1.617, 1.097, 20.722], [0.504, 9.845, 21.006], [8.894, 6.288, 17.17], [9.696, 4.655, 18.343], [7.478, 5.858, 15.123], [5.751, 2.848, 21.004], [7.696, 3.126, 15.162], [9.836, 2.362, 16.474], [10.605, 2.892, 18.854], [1.615, 4.598, 20.726], [1.941, 6.345, 22.544], [4.384, 6.348, 22.48], [2.765, 8.514, 17.332], [7.189, 9.848, 22.531], [1.696, 4.898, 12.996], [2.912, 3.703, 17.485], [9.586, 4.604, 20.521], [4.337, 4.602, 20.523], [9.63, 6.347, 22.484], [5.549, 2.972, 18.814], [1.617, 8.092, 20.724], [4.42, 8.016, 18.383], [5.75, 9.849, 21.007], [3.937, 4.189, 15.272], [10.709, 9.808, 18.895], [6.866, 8.099, 20.714], [7.006, 4.429, 14.017], [1.408, 2.951, 16.661], [10.033, 5.68, 14.083], [3.722, 0.155, 15.224], [0.588, 4.718, 16.842], [5.414, 4.764, 16.754], [5.668, 6.304, 18.854], [9.26, 6.721, 15.301], [9.557, 9.87, 15.19], [8.751, 8.342, 14.862], [3.325, 0.523, 12.197]]}, "run_times": ["melt and quench of 2 cells with the learned potential PET-MAD, 64 runs (155 atoms): 1,878 to 4,129 s each on 4 vCPUs (AMD EPYC, Intel Xeon).", "r²SCAN relaxation, 128 runs (155 atoms): 105 to 705 s each on 16 vCPUs (AMD EPYC, Intel Xeon).", "HSE06 single point, 4 runs (155 atoms): 358 to 824 s each on 16 vCPUs (AMD EPYC, Intel Xeon)."]}